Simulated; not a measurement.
{"formula": "K3Sr2NpO6", "space_group": "C2/m", "property": "magnetic ordering temperature, exchange couplings and magnons", "method": {"name": "r²SCAN+U (U = 1 eV on Np) fit to collinear orders' energies, with a classical Monte Carlo", "program": "The DFT code and UppASD 6.0.2", "known_error": "Our tests had too few crystals with such spins to give its error."}, "notes": ["These values belong to the calculated collinear order, which may well not be the real one, and another order would have others.", "The couplings are from the energies of collinear orders, with the relaxed crystal held. 10 runs were made, in cells of up to 24 atoms. The k-meshes have 24 to 32 points.", "The Curie–Weiss temperature is much rougher than an ordering temperature, and can have the wrong sign where couplings compete.", "With the same couplings, quantum spins S would have mean-field and Curie–Weiss temperatures (S + 1)/S times as large as these classical ones.", "With a U the couplings and magnons may still be too strong. Classical spins order too low, which can hide that in the temperature.", "The remaining notes are on the crystal's structure and ground state.", "The ground state's moments on neptunium are the spins alone, without the orbital moments that spin–orbit coupling brings. The real moments on neptunium, and their order, may be quite different, or they may vanish.", "With spin–orbit coupling a gap in r²SCAN+U is usually too narrow, so it needn't be nearer the real one than the gap without.", "r²SCAN+U can choose the wrong magnetic order, or give one to a crystal that really has none."], "caution": "The crystal's structure or ground state is in some doubt; see the notes after the results.", "values": {"curie_temperature_K": null}, "structure": {"cell": {"a": 6.287, "b": 10.838, "c": 6.517, "beta": 108.7}, "sites": [["K", "2a", 0, 0, 0], ["K", "4g", 0, 0.333, 0], ["Sr", "4h", 0, 0.1669, 0.5], ["Np", "2d", 0, 0.5, 0.5], ["O", "4i", 0.2734, 0, 0.6907], ["O", "8j", 0.2119, 0.3548, 0.6943]], "relaxed_in": "r²SCAN+U (U = 1 eV on Np)", "starting_structure": "a calculated one from the Alexandria database"}, "ground_state": {"method": "r²SCAN+U", "program": "dft", "energy_above_hull_meV_per_atom": 0, "magnetic_order": "ferromagnetic", "kind_of_order_is_decided_in_this_method": false}, "notes_on_the_results": {"notes": ["Because of the f moments of Np, none of the figures below is given as a value.", "They are fitted to E = −Σ J e·e over pairs of unit vectors, so a positive J favours parallel spins. There are 5 couplings, out to 8.3 Å, which take in those of longer bonds. They have as many terms as there are energies, so nothing tests the fit. The spins are Np 2.0 μB, by the orders' net moments. Spin–orbit coupling is left out, and the functional describes the f moments of Np badly, so what follows may be far from the truth.", "The chief couplings in meV, each with the first atom's number of such neighbours: Np–Np +0.09 (4 at 6.26 Å), −0.02 (2 at 6.29 Å), +0.01 (2 at 6.52 Å), 0.00 (2 at 7.46 Å), +0.01 (4 at 8.28 Å).", "All of one atom's couplings add up to: Np +0.35 meV.", "In the model this order is stable against every small turn, so no spiral, canting or other order lies lower.", "In a classical Monte Carlo (UppASD) it orders at 0.87 K, against 1.3 K in mean field. The Curie–Weiss temperature is +1.3 K for these classical spins.", "Magnons, by UppASD's linear spin-wave theory without anisotropy: their band is 0.74 meV wide, and the stiffness D of ħω = Dq² is 1.7 meV Å², the geometric mean of three principal values that run from 0.82 to 5.4. That is an exchange stiffness A of 0.01 pJ/m.", "The remaining notes are on the crystal's structure and ground state.", "The magnetic order is undecided, since the lowest states are too close to rank with confidence.", "The gap depends on the order: in r²SCAN+U and on the same k-points, another state, with opposed spins and no net moment, has a gap that is 0.08 eV wider."]}, "run_times": {"this_property": ["r²SCAN+U single point, 8 runs (24 atoms, spin-polarised): from 23 s (30 k-points) to 32 s (24 k-points) on 16 vCPUs (Intel Xeon), summing to 3.5 min.", "r²SCAN+U single point, 2 runs (24 atoms, 24 k-points, spin-polarised): 87 s to 2.2 min each on 4 vCPUs (Intel Xeon).", "UppASD, classical Heisenberg Monte Carlo temperature scan with the model's ground state and spin waves (1 spin and 7 couplings per cell, supercells of some thousands of spins): 15 s on 16 vCPUs (Intel Xeon).", "Together these used 75 vCPU-minutes."]}}